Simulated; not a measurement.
{"material": "amorphous SiO₂/largely crystalline HfO₂ with an oxide layer of 50% Al and 50% Na", "family": "dipole layers between amorphous silica and largely crystalline hafnia", "design": {"dopant": "Na", "codopant": "Al", "share": 50}, "added_cations_1e14_per_cm2": {"Al": 3.63, "Na": 3.63}, "method": "Learned potentials made this structure. NEP89 quenched the two films, and PET-MAD relaxed them, and then, with every mass set to 25 u, melted the middle of the stack at 5000 K, held it at 3200 K for 4.5 ps, cooled it to 1400 K in 9 ps and then to 100 K, and relaxed it. r²SCAN at 500 eV (PAW, Γ point, dipole correction) then relaxed it for up to 12 steps, towards 0.12 eV/Å. Atoms tagged 0 stayed where the potentials put them, and those tagged 2 moved as one body. The undoped stacks' and crystalline oxides' values were calculated beforehand in the DFT code, with the same PAW files. A threshold shift is the vacuum step of a blank, which is the same stack with a layer of HfO₂, less this stack's.", "check_against_measurements": "This method missed its check: for six elements, differences between mean shifts were 0.32 V off, where 0.25 was allowed and predicting no change gives 0.44. That supports a large change's direction, and not its size. The other quantities are unchecked. Measured with Al alone, in other stacks: +40 mV for each 10¹⁴/cm² (Suarez-Segovia et al., IEEE Electron Device Letters), and +0.12 V for 0.56 nm of its oxide (Zheng et al., IEEE Transactions on Electron Devices, 2022). No measured shift was compared for Na.", "limits": "There is no silicon channel, gate metal or fixed charge, and the layer was put at the interface by hand. The potentials have no explicit long-range electrostatics. PET-MAD's energies favour large dipoles more than r²SCAN's do, so it probably exaggerates differences between layers. The slab's free faces can set its gap. The melt's height is fixed by an assumed volume for each oxide, which the added thickness mostly repeats.", "note": "This is one small glass. Its step scatters from glass to glass by 0.6 to 1.2 V, depending on the layer, so only the mean of many is a prediction. A state's shares are as the DFT code divides it among the atoms, and another division would give other shares.", "zero_of_the_shifts": "The blank only adds HfO₂ to HfO₂, which should shift nothing, yet its vacuum step lies 0.26 ± 0.05 V from that of the stack with no layer, for an unknown cause. So the zero of these shifts is unsure by about that much, and those from the blank were mostly more negative than the measured ones.", "threshold_shift_of_all_cells_V": {"mean": -0.811, "standard_error": 0.077, "cells": 125, "mean_from_the_stack_with_no_layer": -0.545}, "r2SCAN": {"vacuum_step_hafnia_less_silica_eV": -1.424, "slab_gap_eV": 3.558, "highest_filled_state_shares": {"O": 0.95, "Si": 0.0, "Hf": 0.04, "Al": 0.01, "Na": 0.0}, "lowest_empty_state_shares": {"O": 0.42, "Si": 0.0, "Hf": 0.58, "Al": 0.0, "Na": 0.0}, "threshold_shift_V": 0.253, "largest_force_left_eV_per_angstrom": 0.096, "dopants": {"Al": {"effective_coordination_number": 4.16, "oxygen_bond_angstrom": 1.791, "share_of_its_oxygens_on_Si": 0.33, "share_of_its_oxygens_on_Hf": 0.73}, "Na": {"effective_coordination_number": 4.03, "oxygen_bond_angstrom": 2.408, "share_of_its_oxygens_on_Si": 0.53, "share_of_its_oxygens_on_Hf": 0.53}}, "Si_O_Si_bridges": 44, "oxygens_on_one_Si": 8, "O_O_bonds": 0}, "structure_from_the_learned_potentials": {"cell_angstrom": [10.5, 10.5, 28.0], "elements": "O O O O O Si Si O O O O O O O Si O O Si O O O Si Si Si Si O O Si O O O Si O Si O O O O O O O Si O O O Si O Si O O Si Si O O Si O Si O O Si Si O O O Si O Si O O Si O Si Hf Hf Hf Hf Hf O O O O Hf O O Hf O Hf Hf Hf O O O O Hf O Hf O O O O O O O O O O O O O O O Hf Hf O Hf O Hf O O O Hf O Hf O O O O Hf O Hf O Hf Hf Hf O O O O O O O O O Hf Al Al O Na Al O Al Na Na Na O O O O O O", "tags": "1110111100111110000111101000101100000110110110000100000100101100011000012121212121222121221112221112222122112112122122121111221111112122122122111111111111111111", "positions_angstrom": [[2.685, 8.992, 12.956], [2.226, 7.401, 10.232], [2.204, 4.838, 9.938], [6.349, 4.383, 5.627], [6.6, 8.9, 9.22], [2.996, 6.035, 10.776], [0.226, 5.248, 13.379], [4.497, 6.137, 10.218], [3.03, 7.819, 5.979], [0.044, 4.913, 8.357], [9.973, 0.274, 9.865], [8.222, 3.051, 11.959], [7.687, 9.877, 11.336], [6.509, 4.838, 11.351], [3.456, 9.812, 11.823], [4.617, 9.996, 6.148], [5.6, 1.878, 5.633], [1.66, 4.864, 8.414], [2.139, 3.711, 7.381], [3.013, 5.958, 12.36], [6.608, 7.408, 11.39], [6.808, 3.245, 11.227], [2.462, 8.736, 9.306], [7.954, 4.515, 5.891], [6.07, 6.143, 10.522], [3.749, 8.804, 8.328], [10.024, 2.492, 7.313], [2.183, 3.877, 5.76], [6.678, 2.828, 9.671], [4.959, 3.397, 7.706], [2.634, 9.896, 10.414], [9.764, 3.192, 11.4], [3.728, 3.622, 5.331], [8.817, 10.15, 6.027], [9.662, 0.844, 5.296], [1.021, 2.878, 5.165], [1.15, 9.013, 8.326], [5.744, 2.4, 12.098], [6.695, 6.295, 9.044], [2.187, 6.271, 7.818], [10.32, 4.686, 11.861], [4.163, 2.21, 11.665], [5.723, 0.973, 8.106], [9.526, 8.478, 9.921], [5.006, 9.396, 11.421], [6.803, 7.678, 8.178], [1.872, 5.429, 5.352], [10.202, 9.527, 8.81], [5.679, 7.827, 7.009], [3.655, 0.832, 12.375], [5.149, 3.364, 6.079], [10.038, 2.383, 5.685], [9.385, 9.998, 7.528], [8.171, 4.303, 7.507], [5.798, 0.552, 6.524], [4.193, 2.132, 10.011], [9.48, 3.697, 8.255], [8.848, 3.365, 5.145], [0.176, 2.067, 12.036], [4.233, 8.568, 6.814], [6.45, 8.942, 10.856], [9.456, 3.213, 9.792], [7.244, 10.468, 6.144], [8.555, 5.945, 5.375], [9.135, 7.288, 6.094], [3.316, 3.392, 12.229], [5.342, 2.336, 8.882], [8.223, 7.359, 7.453], [0.26, 7.228, 6.272], [1.817, 6.752, 6.307], [8.934, 8.699, 5.292], [9.297, 9.79, 11.015], [0.914, 1.4, 22.419], [5.216, 3.277, 16.277], [3.508, 3.15, 21.334], [0.411, 8.852, 18.736], [8.757, 6.65, 21.311], [8.83, 6.325, 19.086], [2.392, 4.899, 21.038], [5.368, 3.029, 18.388], [7.637, 4.901, 21.026], [6.581, 1.729, 19.119], [4.879, 3.154, 22.807], [7.321, 10.144, 22.844], [6.173, 1.398, 22.43], [8.36, 2.869, 19.281], [3.509, 6.652, 21.331], [7.995, 6.206, 17.026], [8.755, 10.15, 21.31], [2.066, 3.148, 22.855], [9.629, 2.207, 16.614], [1.013, 0.344, 18.336], [3.617, 10.143, 19.229], [6.174, 4.9, 22.427], [10.124, 3.15, 22.786], [0.918, 4.898, 22.421], [4.449, 9.412, 16.875], [1.537, 4.568, 14.098], [8.466, 7.18, 15.399], [4.919, 1.406, 20.849], [4.919, 8.4, 20.847], [7.322, 6.65, 22.842], [2.064, 6.65, 22.848], [8.181, 9.974, 15.81], [7.638, 8.399, 21.023], [10.166, 1.403, 20.829], [1.095, 6.871, 18.793], [9.606, 8.466, 17.317], [10.166, 8.404, 20.831], [0.412, 6.838, 13.207], [6.613, 2.224, 15.39], [6.175, 8.398, 22.426], [7.824, 9.553, 17.786], [7.322, 3.151, 22.844], [0.918, 8.401, 22.418], [6.754, 7.818, 17.867], [3.507, 10.153, 21.33], [4.878, 10.153, 22.802], [6.51, 4.952, 16.708], [2.063, 10.151, 22.851], [0.153, 0.824, 13.649], [9.157, 10.168, 19.204], [9.977, 1.734, 18.534], [1.93, 8.76, 17.405], [10.125, 6.651, 22.785], [4.878, 6.652, 22.807], [9.51, 4.869, 17.03], [4.98, 8.63, 18.61], [1.565, 4.974, 17.007], [2.933, 0.146, 17.431], [1.158, 1.973, 14.963], [0.046, 5.151, 18.699], [8.755, 3.151, 21.311], [0.431, 3.671, 15.771], [2.39, 1.402, 21.036], [10.166, 4.898, 20.833], [0.655, 3.221, 18.83], [2.393, 8.404, 21.037], [4.916, 4.905, 20.848], [3.865, 1.663, 16.547], [10.122, 10.156, 22.784], [7.637, 1.4, 21.032], [6.344, 10.158, 19.117], [2.465, 6.796, 17.134], [3.198, 4.577, 13.496], [1.539, 8.045, 13.966], [9.67, 4.564, 14.413], [5.79, 5.221, 18.887], [9.383, 8.665, 15.482], [3.976, 6.857, 18.577], [8.173, 1.368, 15.775], [5.01, 0.38, 14.806], [10.431, 6.69, 10.811], [7.559, 3.907, 14.082], [8.941, 1.375, 14.189], [4.28, 4.244, 14.834], [0.362, 9.247, 14.725], [2.417, 7.218, 15.245], [7.593, 1.102, 17.532], [10.15, 9.764, 12.324]]}, "structure_after_r2SCAN": {"cell_angstrom": [10.5, 10.5, 28.0], "elements": "O O O O O Si Si O O O O O O O Si O O Si O O O Si Si Si Si O O Si O O O Si O Si O O O O O O O Si O O O Si O Si O O Si Si O O Si O Si O O Si Si O O O Si O Si O O Si O Si Hf Hf Hf Hf Hf O O O O Hf O O Hf O Hf Hf Hf O O O O Hf O Hf O O O O O O O O O O O O O O O Hf Hf O Hf O Hf O O O Hf O Hf O O O O Hf O Hf O Hf Hf Hf O O O O O O O O O Hf Al Al O Na Al O Al Na Na Na O O O O O O", "tags": "1110111100111110000111101000101100000110110110000100000100101100011000012121212121222121221112221112222122112112122122121111221111112122122122111111111111111111", "positions_angstrom": [[2.568, 9.096, 12.888], [2.259, 7.433, 10.2], [2.18, 4.858, 9.938], [6.349, 4.383, 5.627], [6.58, 8.902, 9.212], [2.983, 6.054, 10.749], [0.108, 5.284, 13.282], [4.502, 6.052, 10.235], [3.03, 7.819, 5.979], [0.044, 4.913, 8.357], [9.952, 0.285, 9.841], [8.226, 2.991, 11.931], [7.657, 9.888, 11.316], [6.574, 4.862, 11.387], [3.403, 9.884, 11.781], [4.617, 9.996, 6.148], [5.6, 1.878, 5.633], [1.66, 4.864, 8.414], [2.139, 3.711, 7.381], [2.913, 6.037, 12.328], [6.539, 7.437, 11.401], [6.811, 3.244, 11.242], [2.462, 8.77, 9.292], [7.954, 4.515, 5.891], [6.073, 6.141, 10.538], [3.749, 8.804, 8.328], [10.024, 2.492, 7.313], [2.183, 3.877, 5.76], [6.658, 2.857, 9.677], [4.959, 3.397, 7.706], [2.605, 9.963, 10.362], [9.753, 3.18, 11.372], [3.728, 3.622, 5.331], [8.817, 10.15, 6.027], [9.662, 0.844, 5.296], [1.021, 2.878, 5.165], [1.15, 9.013, 8.326], [5.698, 2.43, 12.069], [6.7, 6.306, 9.063], [2.187, 6.271, 7.818], [10.248, 4.708, 11.769], [4.127, 2.269, 11.63], [5.723, 0.973, 8.106], [9.506, 8.484, 9.91], [4.957, 9.446, 11.39], [6.803, 7.678, 8.178], [1.872, 5.429, 5.352], [10.202, 9.527, 8.81], [5.679, 7.827, 7.009], [3.602, 0.897, 12.339], [5.149, 3.364, 6.079], [10.038, 2.383, 5.685], [9.385, 9.998, 7.528], [8.171, 4.303, 7.507], [5.798, 0.552, 6.524], [4.163, 2.152, 9.983], [9.48, 3.697, 8.255], [8.848, 3.365, 5.145], [0.247, 2.118, 12.004], [4.233, 8.568, 6.814], [6.405, 8.967, 10.845], [9.453, 3.174, 9.766], [7.244, 10.468, 6.144], [8.555, 5.945, 5.375], [9.135, 7.288, 6.094], [3.29, 3.467, 12.181], [5.339, 2.341, 8.88], [8.223, 7.359, 7.453], [0.26, 7.228, 6.272], [1.817, 6.752, 6.307], [8.934, 8.699, 5.292], [9.266, 9.806, 10.986], [0.64, 1.632, 22.122], [5.136, 3.396, 16.038], [3.235, 3.382, 21.037], [0.132, 9.054, 18.442], [8.483, 6.882, 21.014], [8.602, 6.583, 18.834], [2.118, 5.13, 20.742], [5.155, 3.288, 18.147], [7.364, 5.133, 20.729], [6.316, 1.926, 18.83], [4.606, 3.386, 22.511], [7.048, 10.376, 22.547], [5.9, 1.63, 22.133], [8.118, 3.043, 18.981], [3.236, 6.884, 21.034], [7.8, 6.445, 16.793], [8.481, 10.382, 21.013], [1.792, 3.379, 22.558], [9.316, 2.383, 16.408], [0.77, 0.526, 18.097], [3.34, 10.38, 18.909], [5.9, 5.132, 22.131], [9.85, 3.381, 22.489], [0.644, 5.129, 22.124], [4.142, 9.535, 16.586], [1.398, 4.556, 14.003], [8.247, 7.318, 15.087], [4.645, 1.638, 20.552], [4.646, 8.632, 20.55], [7.049, 6.882, 22.545], [1.791, 6.882, 22.551], [7.901, 10.128, 15.505], [7.364, 8.631, 20.726], [9.892, 1.635, 20.532], [0.854, 7.111, 18.571], [9.289, 8.639, 17.05], [9.893, 8.636, 20.534], [0.294, 6.872, 13.086], [6.523, 2.496, 14.98], [5.902, 8.629, 22.129], [7.531, 9.775, 17.486], [7.048, 3.383, 22.547], [0.644, 8.633, 22.122], [6.477, 8.037, 17.568], [3.233, 10.385, 21.034], [4.604, 10.385, 22.506], [6.388, 5.142, 16.446], [1.79, 10.382, 22.555], [0.187, 0.861, 13.609], [8.867, 10.41, 18.897], [9.767, 1.914, 18.298], [1.64, 8.953, 17.108], [9.851, 6.883, 22.488], [4.604, 6.883, 22.51], [9.308, 5.095, 16.809], [4.717, 8.865, 18.35], [1.366, 5.193, 16.838], [2.659, 0.351, 17.075], [1.081, 1.935, 15.125], [-0.167, 5.384, 18.456], [8.482, 3.383, 21.014], [0.269, 3.764, 15.71], [2.117, 1.634, 20.739], [9.893, 5.13, 20.536], [0.446, 3.422, 18.439], [2.12, 8.636, 20.741], [4.643, 5.136, 20.551], [3.846, 1.765, 16.311], [9.848, 10.388, 22.488], [7.364, 1.631, 20.736], [6.086, 10.35, 18.867], [2.263, 7.006, 16.945], [3.062, 4.659, 13.424], [1.381, 8.12, 13.823], [9.531, 4.616, 14.291], [5.499, 5.471, 18.572], [9.131, 8.819, 15.211], [3.723, 7.076, 18.436], [7.968, 1.555, 15.454], [5.03, 0.397, 14.721], [10.445, 6.663, 10.687], [7.284, 4.633, 14.014], [8.964, 1.382, 14.018], [4.145, 4.452, 14.747], [0.22, 9.314, 14.623], [2.295, 7.282, 15.046], [7.146, 1.287, 17.151], [10.144, 9.797, 12.274]]}, "run_times": ["melt and quench of 2 cells with the learned potential PET-MAD, 64 runs (160 atoms): 2,497 to 6,176 s each on 4 vCPUs (AMD EPYC, Intel Xeon).", "r²SCAN relaxation, 125 runs (160 atoms): 102 to 936 s each on 16 vCPUs (AMD EPYC, Intel Xeon).", "HSE06 single point, 4 runs (160 atoms): 386 to 855 s each on 16 vCPUs (AMD EPYC, Intel Xeon)."]}